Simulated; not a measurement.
{"formula": "Ni3(BO3)2", "space_group": "Pnnm", "property": "phonon spectrum", "method": {"name": "harmonic phonons by finite displacements in r²SCAN+U", "program": "The DFT code for the forces and phonopy 4.13 for the interpolation, with our own scripts for the force constants and sums", "known_error": "In our tests of r²SCAN on magnetic insulators, mostly with a U, the highest optical frequency at Γ, without any longitudinal shift, was typically 1% from the measured one and at worst 35% (17 crystals), and the entropy, which lacks the spins' part, up to 22% too low (4)."}, "notes": ["The force constants are from frozen waves at 8 distinct wavevectors, on a superlattice that is at least 8 Å across.", "Its magnetic state has less symmetry than its space group, as has any distortion that comes with it, which can split modes, and where it makes two kinds of one named point, the softer is listed.", "The LO–TO splitting is from Born charges and ε∞ found by perturbation theory with PBEsol+U, on the crystal as relaxed in PBEsol+U, with a U of 6.2 eV on Ni, so the longitudinal modes and the highest frequency are less sure than the rest.", "The optical frequencies at Γ are without the shift of the longitudinal modes.", "On a superlattice under 10 Å across the displacements may be off by 5% or more, since it has few of the long waves on which they rest.", "The sums over the modes are given whether or not the crystal survives to each temperature, and leave out anharmonicity, thermal expansion and the spins' part.", "An instability between the calculated wavevectors could be missed, as could a weak one to a uniform strain.", "The Debye temperature is that of a Debye spectrum with the same mean frequency, and can lie far from the usual one, which rests on the sound waves.", "The dispersion's lines are in the reciprocal axes of the conventional cell, and run from Γ up to the wave that doubles the primitive cell. A point with * is interpolated, which is least sure for the lowest branches, and can make a real mode imaginary. At ζ = 0 the longitudinal modes have their shift for that direction. On a superlattice under 10 Å across, a low mode with * can be off by half or more, as one was in our test of HfVGe. The moments make some equivalent directions unlike. Each line is only one of those, and its indices don't say which.", "Wavevectors q are in the reciprocal axes of the conventional cell.", "The remaining notes are on the crystal's structure and ground state.", "In our tests on oxides of divalent Mn or Ni, the gap in r²SCAN with a U was mostly too narrow, by up to 1.8 eV.", "r²SCAN+U can choose the wrong magnetic order, or give one to a crystal that really has none."], "values": {"has_imaginary_modes": false, "highest_frequency_cm-1": 1390, "optical_frequencies_at_gamma_cm-1": [130, 148, 150, 158, 160, 190, 202, 203, 204, 207, 208, 228, 238, 241, 252, 276, 280, 282, 311, 314, 320, 325, 332, 334, 343, 345, 350, 358, 370, 371, 372, 395, 396, 404, 415, 417, 418, 449, 509, 556, 585, 586, 602, 618, 619, 678, 686, 688, 693, 765, 766, 898, 900, 917, 919, 1148, 1164, 1167, 1256, 1261, 1271, 1273, 1277], "highest_longitudinal_frequency_at_gamma_cm-1": 1390, "frequencies_at_zone_boundary_cm-1": {"q = (0, 0, 1/2)": [70, 70, 84, 84, 140, 140, 185, 185, 196, 196, 202, 202, 206, 206, 235, 235, 240, 240, 259, 259, 291, 291, 323, 323, 335, 335, 336, 336, 358, 358, 371, 371, 389, 389, 405, 405, 407, 407, 410, 410, 486, 486, 570, 570, 597, 597, 618, 618, 683, 683, 691, 691, 766, 766, 900, 900, 918, 918, 1156, 1156, 1263, 1263, 1267, 1267, 1280, 1280], "q = (0, 1/2, 0)": [103, 103, 120, 120, 152, 152, 180, 180, 183, 183, 193, 193, 197, 197, 217, 217, 273, 273, 280, 280, 306, 306, 313, 313, 323, 323, 336, 336, 355, 355, 360, 360, 379, 379, 391, 391, 421, 421, 427, 427, 464, 464, 575, 575, 595, 595, 664, 664, 668, 668, 730, 730, 759, 759, 904, 904, 913, 913, 1156, 1156, 1213, 1213, 1258, 1258, 1280, 1280], "q = (0, 1/2, 1/2)": [126, 126, 134, 134, 150, 150, 157, 157, 188, 188, 200, 200, 205, 205, 218, 218, 251, 251, 283, 283, 304, 304, 318, 318, 323, 323, 339, 339, 355, 355, 365, 365, 374, 374, 399, 399, 399, 399, 441, 441, 463, 463, 583, 583, 587, 587, 664, 664, 667, 667, 738, 738, 746, 746, 904, 904, 913, 913, 1178, 1178, 1202, 1202, 1264, 1264, 1273, 1273], "q = (1/2, 1/2, 0)": [128, 128, 158, 158, 164, 164, 169, 169, 194, 194, 201, 201, 208, 208, 229, 229, 249, 249, 273, 273, 288, 288, 314, 314, 316, 316, 347, 347, 349, 349, 351, 351, 395, 395, 395, 395, 417, 417, 419, 419, 445, 445, 597, 597, 598, 598, 625, 625, 658, 658, 725, 725, 744, 744, 910, 910, 911, 911, 1174, 1174, 1195, 1195, 1301, 1301, 1322, 1322], "q = (1/2, 0, 1/2)": [131, 131, 138, 139, 171, 172, 178, 178, 190, 192, 204, 204, 206, 207, 224, 224, 247, 248, 262, 263, 266, 267, 295, 296, 324, 325, 354, 354, 375, 376, 380, 380, 382, 382, 401, 401, 414, 414, 417, 418, 455, 455, 590, 590, 597, 597, 621, 622, 658, 658, 690, 690, 764, 764, 905, 905, 916, 916, 1174, 1175, 1191, 1192, 1272, 1273, 1373, 1373], "q = (1/2, 1/2, 1/2)": [133, 133, 159, 159, 169, 169, 185, 185, 190, 190, 196, 196, 207, 207, 219, 219, 236, 236, 275, 275, 296, 296, 314, 314, 319, 319, 346, 346, 347, 347, 353, 353, 394, 394, 399, 399, 412, 412, 418, 418, 451, 451, 595, 595, 595, 595, 626, 626, 660, 660, 725, 725, 744, 744, 910, 910, 911, 911, 1174, 1174, 1194, 1194, 1301, 1301, 1322, 1322], "q = (1/2, 0, 0)": [134, 134, 135, 135, 166, 166, 185, 185, 189, 189, 190, 190, 215, 215, 220, 220, 257, 257, 259, 259, 269, 269, 293, 293, 323, 323, 356, 356, 372, 372, 375, 375, 389, 389, 401, 401, 413, 413, 417, 417, 453, 453, 590, 590, 602, 602, 620, 620, 654, 654, 692, 692, 764, 764, 905, 905, 917, 917, 1162, 1162, 1208, 1208, 1271, 1271, 1372, 1372]}, "dispersion_cm-1": {"(ζ, 0, 0)": {"ζ = 0": [0, 0, 0, 130, 148, 150, 158, 160, 190, 202, 203, 204, 208, 209, 228, 238, 242, 252, 276, 280, 282, 311, 314, 320, 325, 332, 334, 344, 348, 350, 358, 371, 373, 395, 396, 404, 415, 415, 417, 449, 452, 509, 556, 585, 586, 602, 618, 619, 678, 686, 693, 700, 765, 766, 899, 900, 917, 919, 1148, 1164, 1167, 1256, 1271, 1273, 1277, 1390], "ζ = 1/4*": [76, 80, 135, 144, 155, 160, 171, 173, 184, 199, 199, 200, 201, 207, 227, 239, 239, 242, 273, 273, 279, 295, 300, 308, 329, 333, 337, 348, 351, 353, 364, 373, 383, 388, 398, 404, 413, 419, 422, 440, 443, 488, 573, 591, 594, 602, 619, 619, 659, 671, 695, 697, 765, 765, 901, 905, 917, 918, 1156, 1164, 1177, 1247, 1262, 1271, 1321, 1389], "ζ = 1/2": [134, 134, 135, 135, 166, 166, 185, 185, 189, 189, 190, 190, 215, 215, 220, 220, 257, 257, 259, 259, 269, 269, 293, 293, 323, 323, 356, 356, 372, 372, 375, 375, 389, 389, 401, 401, 413, 413, 417, 417, 453, 453, 590, 590, 602, 602, 620, 620, 654, 654, 692, 692, 764, 764, 905, 905, 917, 917, 1162, 1162, 1208, 1208, 1271, 1271, 1372, 1372]}, "(0, ζ, 0)": {"ζ = 0": [0, 0, 0, 130, 148, 150, 158, 160, 190, 203, 203, 204, 207, 208, 228, 238, 241, 258, 276, 280, 282, 311, 315, 320, 332, 334, 343, 345, 350, 357, 360, 370, 371, 383, 395, 404, 415, 417, 417, 418, 449, 509, 556, 585, 586, 602, 619, 647, 678, 686, 688, 752, 765, 766, 898, 901, 917, 919, 1148, 1164, 1167, 1256, 1261, 1271, 1277, 1287], "ζ = 1/4*": [53, 63, 108, 134, 153, 155, 157, 165, 176, 181, 189, 203, 203, 220, 224, 237, 253, 266, 274, 288, 290, 301, 313, 315, 325, 338, 339, 347, 349, 355, 362, 364, 372, 385, 393, 402, 403, 418, 428, 430, 443, 495, 563, 583, 589, 600, 640, 653, 675, 680, 698, 751, 760, 764, 901, 902, 915, 916, 1150, 1162, 1180, 1252, 1256, 1260, 1277, 1285], "ζ = 1/2": [103, 103, 120, 120, 152, 152, 180, 180, 183, 183, 193, 193, 197, 197, 217, 217, 273, 273, 280, 280, 306, 306, 313, 313, 323, 323, 336, 336, 355, 355, 360, 360, 379, 379, 391, 391, 421, 421, 427, 427, 464, 464, 575, 575, 595, 595, 664, 664, 668, 668, 730, 730, 759, 759, 904, 904, 913, 913, 1156, 1156, 1213, 1213, 1258, 1258, 1280, 1280]}, "(0, 0, ζ)": {"ζ = 0": [0, 0, 0, 130, 148, 150, 158, 160, 190, 202, 203, 204, 207, 208, 228, 238, 241, 252, 276, 280, 282, 311, 314, 320, 325, 332, 343, 345, 350, 358, 370, 371, 373, 395, 396, 404, 406, 415, 417, 418, 449, 512, 556, 585, 586, 606, 618, 619, 678, 686, 688, 693, 765, 766, 898, 900, 917, 919, 1148, 1164, 1256, 1261, 1271, 1273, 1273, 1277], "ζ = 1/4*": [35, 43, 78, 105, 121, 160, 169, 178, 195, 196, 202, 205, 208, 208, 236, 237, 242, 247, 255, 276, 280, 304, 321, 325, 327, 331, 340, 342, 353, 362, 370, 372, 373, 398, 399, 400, 407, 412, 413, 415, 462, 505, 560, 581, 589, 604, 618, 619, 680, 685, 689, 693, 765, 766, 899, 900, 917, 918, 1151, 1162, 1258, 1263, 1269, 1271, 1276, 1279], "ζ = 1/2": [70, 70, 84, 84, 140, 140, 185, 185, 196, 196, 202, 202, 206, 206, 235, 235, 240, 240, 259, 259, 291, 291, 323, 323, 335, 335, 336, 336, 358, 358, 371, 371, 389, 389, 405, 405, 407, 407, 410, 410, 486, 486, 570, 570, 597, 597, 618, 618, 683, 683, 691, 691, 766, 766, 900, 900, 918, 918, 1156, 1156, 1263, 1263, 1267, 1267, 1280, 1280]}}, "density_of_states": {"bin_width_cm-1": 100, "percent_of_modes": [1, 16, 16, 21, 10, 5, 8, 5, 0, 6, 0, 4, 6, 2]}, "mean_frequency_cm-1": 507, "mean_frequency_by_element_cm-1": {"Ni": 222, "B": 880, "O": 525}, "debye_temperature_of_the_mean_frequency_K": 972, "widest_gap_cm-1": 229, "branch_groups": [{"branches": 42, "range_cm-1": [0, 512], "kinetic_energy_percent": {"O": 51, "Ni": 43}}, {"branches": 4, "range_cm-1": [556, 606], "kinetic_energy_percent": {"O": 94}}, {"branches": 8, "range_cm-1": [616, 766], "kinetic_energy_percent": {"O": 60, "B": 39}}, {"branches": 4, "range_cm-1": [898, 919], "kinetic_energy_percent": {"O": 99}}, {"branches": 8, "range_cm-1": [1148, 1390], "kinetic_energy_percent": {"B": 73, "O": 26}}], "zero_point_energy_meV_per_atom": 94.2, "vibrational_free_energy_meV_per_atom": {"50 K": 94, "100 K": 93, "200 K": 88, "298 K": 76, "600 K": 9, "1000 K": -132}, "vibrational_entropy_J_per_K_mol_atoms": {"50 K": 0.4, "100 K": 2.6, "200 K": 8.7, "298 K": 14.4, "600 K": 27.7, "1000 K": 39.2}, "isochoric_heat_capacity_J_per_K_mol_atoms": {"50 K": 1.3, "100 K": 5.5, "200 K": 12.3, "298 K": 16.2, "600 K": 21.4, "1000 K": 23.5}, "isochoric_specific_heat_at_298_K_J_per_g_K": 0.605, "mean_on_site_force_constant_N_per_m": {"Ni": 201, "B": 589, "O": 331}, "rms_displacement_along_one_axis_at_298_K_Å": {"Ni": 0.065, "B": 0.066, "O": 0.07}, "rms_displacement_along_one_axis_at_0_K_Å": {"Ni": 0.039, "B": 0.051, "O": 0.052}, "rms_displacement_by_axis_at_298_K_Å": {"Ni": {"a": 0.065, "b": 0.066, "c": 0.065}, "B": {"a": 0.061, "b": 0.069, "c": 0.067}, "O": {"a": 0.065, "b": 0.077, "c": 0.068}}}, "structure": {"cell": {"a": 4.467, "b": 5.408, "c": 8.311}, "sites": [["Ni", "2a", 0, 0, 0], ["Ni", "4f", 0, 0.5, 0.1837], ["B", "4g", 0.4577, 0.254, 0], ["O", "4g", 0.2469, 0.6762, 0], ["O", "8h", 0.2007, 0.7019, 0.3598]], "relaxed_in": "r²SCAN+U (U = 2.4 eV on Ni)", "starting_structure": "a measured one from the Crystallography Open Database"}, "ground_state": {"method": "r²SCAN+U", "program": "dft", "energy_above_hull_meV_per_atom": 0, "magnetic_order": "antiferromagnetic"}, "notes_on_the_results": {"notes": ["The zone's boundary is listed only where a wave doubles the cell. The softest mode there has 60% of its kinetic energy on Ni and 33% on O, and moves the atoms mostly along b.", "The forces are those of its calculated antiferromagnetic order at 0 K."]}, "run_times": {"this_property": ["r²SCAN+U single point, 159 runs (spin-polarised): from 21 s (44 atoms, 32 k-points) to 2.2 min (88 atoms, 16 k-points) on 16 vCPUs (AMD EPYC), summing to 2.4 h.", "PBEsol+U single point, 2 runs (44 atoms, spin-polarised): 11 s (24 k-points) and 24 s (120 k-points) on 16 vCPUs (AMD EPYC).", "PBEsol+U relaxation (44 atoms, 24 k-points, spin-polarised, 6 steps): 16 s on 16 vCPUs (AMD EPYC).", "PBEsol+U single point with band energies, 3 runs (44 atoms, 120 k-points, spin-polarised): from 22 s (bands at 15 k-points) to 55 s (bands at 71 k-points) on 16 vCPUs (AMD EPYC), summing to 1.9 min.", "PBEsol+U DFPT permittivity and Born charges with their ground state (44 atoms, 24 k-points, 96-point k-mesh for the field's response in a reduced basis, spin-polarised): 11 min on 16 vCPUs (AMD EPYC).", "phonopy, phonon spectrum and thermal properties from given force constants (22 atoms): 23 s on 4 vCPUs (Intel Xeon).", "phonopy, phonon density of states from given force constants (22 atoms): 8 s on 4 vCPUs (Intel Xeon).", "phonopy, phonon dispersion from given force constants (22 atoms): 2 s on 4 vCPUs (Intel Xeon).", "Together these used 42 vCPU-hours."]}}